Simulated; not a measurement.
{"formula": "Cu3TiO4", "space_group": "P2/m", "property": "magnetic ordering temperature, exchange couplings and magnons", "method": {"name": "r²SCAN+U (U = 1.4 eV on Ti) fit to collinear orders' energies, with a classical Monte Carlo", "program": "The DFT code and UppASD 6.0.2", "known_error": "Our tests had too few crystals with such spins to give its error."}, "notes": ["These values belong to the calculated collinear order, which may well not be the real one, and another order would have others.", "The couplings are from the energies of collinear orders, with the relaxed crystal held. 26 runs were made, in cells of up to 32 atoms. The k-meshes have 60 to 125 points. The order's distortion, which is averaged out of the structure, is left out of these runs too. It lowers the calculated order, so the model can understate that order's stability and its ordering temperature.", "This fit gave KCuF₃ five times its measured temperature, so with spins on Cu its temperatures may be far too high.", "The model leaves out anisotropy, which can hold a collinear order against a small gain.", "The Curie–Weiss temperature is much rougher than an ordering temperature, and can have the wrong sign where couplings compete.", "A coupling's neighbours are the number of such pairs that an atom of its first site has, on average.", "With the same couplings, quantum spins S would have mean-field and Curie–Weiss temperatures (S + 1)/S times as large as these classical ones.", "With a U the couplings and magnons may still be too strong. Classical spins order too low, which can hide that in the temperature.", "An element's sites are numbered as they come in the structure.", "The remaining notes are on the crystal's structure and ground state.", "r²SCAN binds monovalent Cu in oxides too weakly against divalent Cu and the metal, by about 0.1 eV for each Cu atom in our test against measurement. So it makes Cu₂O unstable against CuO and Cu, though the real one is stable.", "r²SCAN+U can choose the wrong magnetic order, or give one to a crystal that really has none."], "caution": "Some of these results are doubtful; see the notes after them.", "values": {"neel_temperature_K": null, "mean_field_temperature_K": null, "curie_weiss_temperature_K": -5.7, "model_keeps_the_order": false, "magnon_bandwidth_meV": null, "mean_spins_with_what_they_induce_μB": {"Cu3": 1.0}, "chief_couplings": [{"pair": "Cu3–Cu3", "distance_Å": 2.96, "neighbours": 2, "spins": "half opposed", "J_meV": 1.45}, {"pair": "Cu3–Cu3", "distance_Å": 5.47, "neighbours": 2, "spins": "half opposed", "J_meV": -0.2}, {"pair": "Cu3–Cu3", "distance_Å": 5.92, "neighbours": 2, "spins": "opposed", "J_meV": -1.03}, {"pair": "Cu3–Cu3", "distance_Å": 5.99, "neighbours": 2, "spins": "opposed", "J_meV": -0.27}, {"pair": "Cu3–Cu3", "distance_Å": 6.22, "neighbours": 4, "spins": "half opposed", "J_meV": -0.17}, {"pair": "Cu3–Cu3", "distance_Å": 6.68, "neighbours": 6, "spins": "half opposed", "J_meV": -0.12}]}, "structure": {"cell": {"a": 5.469, "b": 2.961, "c": 5.986, "beta": 108.76}, "sites": [["Cu", "1a", 0, 0, 0], ["Cu", "1e", 0.5, 0.5, 0], ["Cu", "1f", 0, 0.5, 0.5], ["Ti", "1g", 0.5, 0, 0.5], ["O", "2m", 0.1144, 0, 0.3295], ["O", "2n", 0.449, 0.5, 0.69]], "relaxed_in": "r²SCAN+U (U = 1.4 eV on Ti)", "starting_structure": "a calculated one from the Alexandria database"}, "ground_state": {"method": "r²SCAN+U", "program": "dft", "energy_above_hull_meV_per_atom": 57, "magnetic_order": "antiferromagnetic"}, "notes_on_the_results": {"notes": ["They are fitted to E = −Σ J e·e over pairs of unit vectors, so a positive J favours parallel spins. There are 7 couplings, out to 6.7 Å, which take in those of longer bonds. The fit misses the energies by 0.11 meV per spin, where those energies span 4.1 meV per spin. So large a misfit could hide weak couplings that matter, so the results are rough.", "All of one atom's couplings add up to: Cu3 +2.60 meV. In such a sum each counts as positive where it favours this order. In the model, parallel spins lie 2.0 meV per spin above this order, with the structure held.", "Cooled in UppASD, the model ends in a spiral or canted state, 0.56 meV per spin below this order. That gain is 30.1% of the cooled state's energy. In that state the Cu3–Cu3 pairs at 2.96 Å that are opposed in this order have a mean cosine of +0.50, and the Cu3–Cu3 pairs at 5.92 Å that are opposed in this order have a mean cosine of −0.50.", "In a classical Monte Carlo (UppASD) the cooled state orders at 7.1 K, against 14 K in mean field. Since that state isn't the collinear order that was calculated, neither of its temperatures is given as a value.", "The remaining notes are on the crystal's structure and ground state.", "Another structure of this formula, one from the Materials Project in space group Pnnm, lies 21 meV per atom below the crystal.", "In its magnetic order, a distortion shifts atoms by up to 0.04 Å, which is averaged out in the structure that is given.", "The crystal has moments on Cu, which has no U, and in our tests on such compounds the gap in r²SCAN+U was typically a third of HSE06's."]}, "run_times": {"this_property": ["r²SCAN+U single point, 26 runs (spin-polarised): from 8 s (16 atoms, 100 k-points) to 33 s (32 atoms, 60 k-points) on 16 vCPUs (AMD EPYC), summing to 6.7 min.", "UppASD, classical Heisenberg Monte Carlo temperature scan with the model's ground state (4 spins and 36 couplings per cell, supercells of some thousands of spins): 19 s on 16 vCPUs (AMD EPYC).", "Together these used 1.9 vCPU-hours."]}}